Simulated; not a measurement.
{"material": "Ag3Sb", "space_group": "Pmmn (59)", "method": "Plane-wave PAW DFT in our DFT code, on a perfect, fully ordered crystal, which may really be disordered, or stable only at another pressure or temperature. The main method, r²SCAN, relaxed it at 0 K within its space group, and searched its primitive cell for a lower electronic or magnetic state. Its Fermi surface is in r²SCAN, PBEsol, LAK (the meta-GGA of Lebeda, Aschebrock and Kümmel), HSE06 and r²SCAN with spin–orbit coupling, all from that structure and any moments, with no further search. Spin–orbit coupling is left out unless it's named. The interpolated bands were cut into sheets at a row of energies, for a thermal mean at 295 K, and Chambers's formula was summed over the electrons' semiclassical orbits on them, without magnetic breakdown. Except in any section on phonons, the scattering isn't calculated. Every state is assumed to have either the same mean free path λ or the same relaxation time, whose size then cancels from the weak-field Hall coefficient. In r²SCAN with spin–orbit coupling the sheets are the program's coarser ones, since the run with the usual ones failed. The Hall tensors for assumed scattering in r²SCAN with spin–orbit coupling, at 295 K, and any bands' parts of them, come instead from further runs, in which our own code summed the weak-field limit of Chambers's formula over the sheets' triangles, with no orbits. Those sheets were cut at the usual accuracy, though in r²SCAN with spin–orbit coupling without the program's optional refinement.", "definitions": "The Hall tensor R is that of E = (R B) × J, and is negative for electrons. Its mean is a third of its trace. The Hall density is 1/|eR|, from that mean, and counts the carriers only for a single round pocket. ρλ is the resistivity times an equal path, and its mean is that of the mean conductivity. The Hall mobility is the size of the mean R over the mean resistivity, so in an anisotropic metal it mixes directions. It's left out where the anisotropy is extreme, or puts it above the mobility for every choice of axes. The ballistic conductance is per area of the named plane. x lies along a, y in the plane of a and b, and z at right angles to both.", "tests": "Our tests, as shares of a Hall tensor's largest component (or of 0.5e-10 m³/C, if that is more), for assumed scattering: in the main method, finer meshes and sheets moved about 4,000 metals' tensors at 0 K by a median 0.3%, about one in 100 by over 10%, and the worst by 56%. Our own sum over the triangles stands in for the orbits where the usual sheets failed, where ρλ differs over tenfold between directions, or where the tensors at 0 and 295 K lie very far apart. In PBEsol, VASP with BoltzTraP2 repeated 131 cells of up to 8 atoms within a median 2.5% for equal paths and 5% for equal times, though a tenth were over about 20% off, and the worst 73%. The finer settings moved the mean transverse magnetoresistance at 100 T nm by a median 0.3% of itself and up to 20%, where it's over 0.001%. HSE06's k-mesh is twice as coarse as the others', and neither it nor the phonons' meshes were tested.", "lab_check": "Our Hall coefficients missed their lab check, which was fixed beforehand for equal paths. In 15 nonmagnetic compounds at room temperature, two of them silicides and none an aluminide, the main method's differed from the measured ones by a median 59%, with one sign wrong, and 5 of 14 elements' signs were wrong too. For equal times the compounds' differed by 57%, with no sign wrong. With the phonons' own scattering they differed by 39%, with no sign wrong, in the 14 that gave a value. Most of the measurements are of films or were read off figures, and three doubtful ones were left out. Other studies of three of our worst misses, which we looked for only afterwards, differ from those used by up to tenfold and lie nearer to ours, so these figures may overstate our errors up to twofold.", "doubts": ["Some of these results are doubtful; see the notes after them."], "with_the_phonons'_scattering": "Its phonons weren't calculated, so its stability is unchecked too.", "Hall_coefficient_at_295_K_for_assumed_scattering_1e-10_m3_C": {"r²SCAN": {"equal_mean_free_paths": {"field along a": -19.9, "field along b": 3.73, "field along c": 1.38, "mean": -4.94}, "equal_relaxation_times": {"field along a": -21.7, "field along b": -0.372, "field along c": -2.91, "mean": -8.32}}, "PBEsol": {"equal_mean_free_paths": {"field along a": -6.31, "field along b": 0.015, "field along c": -0.23, "mean": -2.17}, "equal_relaxation_times": {"field along a": -6.55, "field along b": -0.535, "field along c": -1.98, "mean": -3.02}}, "LAK": {"equal_mean_free_paths": {"field along a": -33.3, "field along b": 22.3, "field along c": 7.47, "mean": -1.18}, "equal_relaxation_times": {"field along a": -42.2, "field along b": 11.5, "field along c": -3.51, "mean": -11.4}}, "HSE06": {"equal_mean_free_paths": {"field along a": -26.4, "field along b": 8.11, "field along c": 2.4, "mean": -5.3}, "equal_relaxation_times": {"field along a": -28.8, "field along b": 5.08, "field along c": -3.56, "mean": -9.08}}, "r²SCAN with spin–orbit coupling": {"equal_mean_free_paths": {"field along a": -27.0, "field along b": 1.59, "field along c": -9.07, "mean": -11.5}, "equal_relaxation_times": {"field along a": -26.8, "field along b": -1.96, "field along c": -9.07, "mean": -12.6}}}, "its_mean_for_equal_paths": {"sign": "All 5 methods with a value have it negative, though they share that assumption.", "range_across_methods_1e-10_m3_C": 10.3, "as_percent_of_their_mean_size": 210.0}, "from_that_mean": {"r²SCAN": {"sign": "as of electrons", "Hall_density_1e22_per_cm3": 1.26, "Hall_density_per_atom": 0.246, "Hall_mobility_for_each_nm_of_path_cm2_V_s": 1.66}, "PBEsol": {"sign": "as of electrons", "Hall_density_1e22_per_cm3": 2.87, "Hall_density_per_atom": 0.559, "Hall_mobility_for_each_nm_of_path_cm2_V_s": 0.968}, "HSE06": {"sign": "as of electrons", "Hall_density_1e22_per_cm3": 1.18, "Hall_density_per_atom": 0.229, "Hall_mobility_for_each_nm_of_path_cm2_V_s": 1.52}, "r²SCAN with spin–orbit coupling": {"sign": "as of electrons", "Hall_density_1e22_per_cm3": 0.543, "Hall_density_per_atom": 0.106, "Hall_mobility_for_each_nm_of_path_cm2_V_s": 3.6}}, "by_band_in_r²SCAN_for_equal_paths": {"about": "The bands near the Fermi level, upwards in energy, but for those with next to no part. Two that a screw axis sticks together on a face of the zone count as one.", "bands": [{"percent_of_the_conductivity": 51.6, "part_of_the_mean_Hall_coefficient_1e-10_m3_C": 12.8}, {"percent_of_the_conductivity": 48.4, "part_of_the_mean_Hall_coefficient_1e-10_m3_C": -17.7}]}, "magnetoresistance": {"about": "The rise of the resistivity in a field, in % and to no finer than 0.001, for equal paths. It depends only on the field times the path. A mean is over fields and currents along x, y and z. These values have no lab check.", "transverse_mean": {"r²SCAN": {"100 T nm": 3.9, "1000 T nm": 100.0}, "PBEsol": {"100 T nm": 3.5, "1000 T nm": 84.0}, "LAK": {"100 T nm": 4.8, "1000 T nm": 130.0}, "HSE06": {"100 T nm": 4.3, "1000 T nm": 120.0}, "r²SCAN with spin–orbit coupling": {"100 T nm": 3.5, "1000 T nm": 92.0}}, "longitudinal_mean": {"r²SCAN": {"100 T nm": 1.6, "1000 T nm": 27.0}, "PBEsol": {"100 T nm": 1.7, "1000 T nm": 33.0}, "LAK": {"100 T nm": 1.9, "1000 T nm": 28.0}, "HSE06": {"100 T nm": 1.7, "1000 T nm": 27.0}, "r²SCAN with spin–orbit coupling": {"100 T nm": 1.3, "1000 T nm": 23.0}}, "in_r²SCAN_at_100_T_nm": {"field along x": {"current along x": 1.4, "current along y": 3.3, "current along z": 3.3}, "field along y": {"current along x": 3.7, "current along y": 1.9, "current along z": 5.4}, "field along z": {"current along x": 3.9, "current along y": 4.0, "current along z": 1.4}}}, "Fermi_surface": {"r²SCAN": {"rho_lambda_1e-16_ohm_m2": {"along a": 23.8, "along b": 31.0, "along c": 37.5, "mean": 29.7}, "mean_speed_1e5_m_s": 6.8, "ballistic_conductance_1e15_S_m2": {"(001)": 0.211, "(100)": 0.282, "(010)": 0.239, "(110)": 0.272, "(101)": 0.263, "(011)": 0.232, "(111)": 0.261}}, "PBEsol": {"rho_lambda_1e-16_ohm_m2": {"along a": 20.0, "along b": 21.1, "along c": 27.6, "mean": 22.5}, "mean_speed_1e5_m_s": 7.22, "ballistic_conductance_1e15_S_m2": {"(001)": 0.286, "(100)": 0.352, "(010)": 0.343, "(110)": 0.349, "(101)": 0.335, "(011)": 0.32, "(111)": 0.339}}, "LAK": {"rho_lambda_1e-16_ohm_m2": {"along a": 34.1, "along b": 48.6, "along c": 54.8, "mean": 44.0}, "mean_speed_1e5_m_s": 6.2, "ballistic_conductance_1e15_S_m2": {"(001)": 0.143, "(100)": 0.193, "(010)": 0.153, "(110)": 0.186, "(101)": 0.18, "(011)": 0.155, "(111)": 0.177}}, "HSE06": {"rho_lambda_1e-16_ohm_m2": {"along a": 27.4, "along b": 37.4, "along c": 43.3, "mean": 34.8}, "mean_speed_1e5_m_s": 7.24, "ballistic_conductance_1e15_S_m2": {"(001)": 0.182, "(100)": 0.243, "(010)": 0.199, "(110)": 0.234, "(101)": 0.226, "(011)": 0.198, "(111)": 0.224}}, "r²SCAN with spin–orbit coupling": {"rho_lambda_1e-16_ohm_m2": {"along a": 25.5, "along b": 34.6, "along c": 38.8, "mean": 31.9}, "mean_speed_1e5_m_s": 6.53, "ballistic_conductance_1e15_S_m2": {"(001)": 0.201, "(100)": 0.262, "(010)": 0.216, "(110)": 0.253, "(101)": 0.247, "(011)": 0.215, "(111)": 0.244}}}, "at_0_K": {"Hall_coefficient_1e-10_m3_C": {"r²SCAN": {"equal_mean_free_paths": {"field along a": -22.1, "field along b": 3.0, "field along c": 1.5, "mean": -5.87}, "equal_relaxation_times": {"field along a": -23.0, "field along b": -0.282, "field along c": -2.91, "mean": -8.74}}, "LAK": {"equal_mean_free_paths": {"field along a": -30.9, "field along b": 33.0, "field along c": 7.41, "mean": 3.18}, "equal_relaxation_times": {"field along a": -43.8, "field along b": 15.6, "field along c": -4.07, "mean": -10.8}}}, "largest_change_of_a_component_with_finer_meshes_and_sheets_in_r²SCAN": {"equal_mean_free_paths": {"1e-10_m3_C": 0.007, "percent_of_the_largest_component": 0.0}, "equal_relaxation_times": {"1e-10_m3_C": 0.033, "percent_of_the_largest_component": 0.1}}}, "copper_calculated_likewise": {"Hall_coefficient_at_295_K_1e-10_m3_C": {"with_the_phonons'_scattering": {"r²SCAN": -0.399, "PBEsol": -0.389, "RPBE": -0.477}, "equal_mean_free_paths": {"r²SCAN": -0.357, "PBEsol": -0.358, "LAK": -0.35, "HSE06": -0.375}, "equal_relaxation_times": {"r²SCAN": -0.452, "PBEsol": -0.453, "LAK": -0.444, "HSE06": -0.472}}, "transverse_magnetoresistance_at_100_T_nm_percent": {"r²SCAN": 0.027, "PBEsol": 0.027, "LAK": 0.027, "HSE06": 0.028}}, "structure_in_r²SCAN": {"conventional_cell": {"lengths_A": [4.8697, 6.0092, 5.3242], "angles_deg": [90.0, 90.0, 90.0]}, "primitive_vectors_A": [[4.8697, 0.0, 0.0], [0.0, 6.0092, 0.0], [0.0, 0.0, 5.3242]], "fractional_sites": [["Ag", 0.0, 0.0, 0.1731], ["Ag", 0.5, 0.5, 0.8269], ["Ag", 0.0, 0.7519, 0.6536], ["Ag", 0.0, 0.2481, 0.6536], ["Ag", 0.5, 0.2519, 0.3464], ["Ag", 0.5, 0.7481, 0.3464], ["Sb", 0.0, 0.5, 0.1709], ["Sb", 0.5, 0.0, 0.8291]]}, "notes_on_the_results": {"doubts": ["For a field along at least one axis, the Hall coefficient's sign depends on the scattering.", "In r²SCAN its bands' parts of the mean Hall coefficient for equal paths nearly cancel, so unequal scattering could change even its sign."]}, "run_times": ["r²SCAN relaxation of the crystal, with a search for lower electronic states, in our DFT code (8 atoms): 101 s on 32 vCPUs (AMD EPYC).", "r²SCAN Fermi sheets at 295 K, with their orbits in a magnetic field, in our DFT code (8 atoms): 257 s on 16 vCPUs (Intel Xeon).", "r²SCAN Fermi sheets at 0 K, with their orbits in a magnetic field, in our DFT code, 2 runs (8 atoms): 35 to 108 s each on 16 vCPUs (Intel Xeon).", "PBEsol Fermi sheets at 295 K, with their orbits in a magnetic field, in our DFT code (8 atoms): 126 s on 16 vCPUs (AMD EPYC).", "LAK Fermi sheets at 295 K, with their orbits in a magnetic field, in our DFT code (8 atoms): 125 s on 16 vCPUs (Intel Xeon).", "LAK Fermi sheets at 0 K, with their orbits in a magnetic field, in our DFT code (8 atoms): 38 s on 16 vCPUs (AMD EPYC).", "HSE06 Fermi sheets at 295 K, with their orbits in a magnetic field, in our DFT code (8 atoms): 260 s on 16 vCPUs (Intel Xeon).", "r²SCAN with spin–orbit coupling Fermi sheets at 295 K, with their orbits in a magnetic field, in our DFT code, in which at least one calculation stopped for want of memory: 396 s on 16 vCPUs (Intel Xeon).", "r²SCAN with spin–orbit coupling Fermi sheets at 295 K, with their orbits in a magnetic field, in our DFT code (8 atoms): 193 s on 16 vCPUs (Intel Xeon).", "r²SCAN with spin–orbit coupling Fermi sheets at 295 K, for the sum over their triangles, in our DFT code (8 atoms): 175 s on 16 vCPUs (Intel Xeon)."]}